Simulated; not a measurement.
{"formula": "Na6CdCl8", "space_group": "Fm-3m", "property": "band gap", "method": {"name": "HSE06, without phonons or spin–orbit coupling, but for the values that name the coupling", "program": "dft", "known_error": "In our tests on ten ionic halides to which it gave 4 to 6 eV, HSE06 was 1.1 to 2.6 eV narrower than the measured band gap."}, "values": {"band_gap_eV": 5.6, "gap_type": "direct", "valence_top_at": "Γ", "conduction_bottom_at": "Γ", "least_direct_gap_eV": 5.6, "band_gap_with_spin_orbit_eV": 5.6}, "structure": {"cell": {"a": 11.217}, "sites": [["Na", "24d", 0, 0.25, 0.25], ["Cd", "4a", 0, 0, 0], ["Cl", "8c", 0.25, 0.25, 0.25], ["Cl", "24e", 0.2361, 0, 0]], "relaxed_in": "r²SCAN", "starting_structure": "a calculated one from the Materials Project"}, "ground_state": {"method": "r²SCAN", "program": "dft", "energy_above_hull_meV_per_atom": 0, "band_gap_eV": 4.87, "magnetic_order": "none"}, "notes_on_the_results": {"notes": ["Spin–orbit coupling doesn't change the gap in r²SCAN on this structure, and so is taken not to change HSE06's."]}, "run_times": {"this_property": ["HSE06 single point with band energies (15 atoms, 16 k-points, bands at 2 k-points): 16 s on 16 vCPUs (AMD EPYC).", "r²SCAN+SOC single point with band energies (15 atoms, 3×3×3 k-mesh, with a search for the band edges over many further k-points): 8 s on 16 vCPUs (AMD EPYC).", "Together these used 6.4 vCPU-minutes.", "Of these, the runs added for a study of the band edges with spin–orbit coupling (methods run: r²SCAN+SOC) used 2.1 vCPU-minutes.", "A calculation may also rest on runs that weren't added for it."]}}